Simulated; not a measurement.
{"formula": "CsUCl4", "space_group": "C2/c", "property": "a calculation that gave no result", "of": {"calculation": "the phonons' Boltzmann equation", "settings": {"functional": "r2SCAN+U", "temperature": 300, "grain": 100}}, "method": {"name": "the phonons' Boltzmann equation, for the crystal as relaxed in r²SCAN+U (U = 1 eV on uranium)", "program": "dft"}, "notes": ["The remaining notes are on the crystal's structure and ground state.", "The ground state's moments on uranium are the spins alone, without the orbital moments that spin–orbit coupling brings. The real moments on uranium, and their order, may be quite different, or they may vanish.", "The ground state's two gaps alone don't show whether spin–orbit coupling has inverted the bands.", "In our tests on UO₂, CeO₂ and CeF₃, the gap in r²SCAN+U was about 1 to 3 eV too narrow (against the measured gaps in Chen and Kaltsoyannis, J. Phys. Chem. C 126, 11426, 2022; Lukens et al., Chemical Science, 2023; and Itoh et al., Journal of Luminescence, 2009).", "r²SCAN+U can choose the wrong magnetic order, or give one to a crystal that really has none."], "caution": "The crystal's structure or ground state is in some doubt; see the notes after the results.", "structure": {"cell": {"a": 8.591, "b": 14.735, "c": 6.868, "beta": 103.05}, "sites": [["Cs", "4e", 0, 0.1466, 0.25], ["U", "4e", 0, 0.499, 0.25], ["Cl", "8f", 0.0829, 0.3509, 0.5252], ["Cl", "8f", 0.2358, 0.0483, 0.9271]], "relaxed_in": "r²SCAN+U (U = 1 eV on uranium)", "starting_structure": "a calculated one from the Alexandria database"}, "ground_state": {"method": "r²SCAN+U", "program": "dft", "energy_above_hull_meV_per_atom": 65, "magnetic_order": "ferromagnetic", "kind_of_order_is_decided_in_this_method": false}, "notes_on_the_results": {"notes": ["It was stopped before it finished.", "The remaining notes are on the crystal's structure and ground state.", "The magnetic order is undecided, since the lowest states are too close to rank with confidence."]}, "run_times": {"this_calculation": ["Drawing of randomly displaced supercells: 1 s on 4 vCPUs (AMD EPYC).", "PBEsol+U single point, 4 runs (12 atoms, spin-polarised): from 37 s to 3.0 min (both of those: 16 k-points, light settings) on 4 vCPUs (Intel Xeon), summing to 6.5 min.", "PBEsol+U single point, 3 runs (12 atoms, spin-polarised): from 92 s (24 k-points) to 3.8 min (108 k-points) on 16 vCPUs, summing to 7.2 min.", "r²SCAN+U single point, with its SCF unconverged, 88 runs (spin-polarised): from 12 min (36 atoms, 24 k-points) to 63 min (60 atoms, 18 k-points) on 16 vCPUs, summing to 50 h.", "r²SCAN+U single point, 26 runs (spin-polarised): from 12 min (36 atoms, 32 k-points) to 50 min (36 atoms, 18 k-points) on 16 vCPUs, summing to 13 h.", "r²SCAN+U single point, 26 runs (spin-polarised): from 19 min (48 atoms, 18 k-points) to 7.0 h (60 atoms, 16 k-points) on 32 vCPUs, summing to 23 h.", "PBEsol+U search for the lowest filling of the orbitals, 2 runs (12 atoms, 6 k-points, spin-polarised, light settings): 1.8 to 3.9 min each on 4 vCPUs (Intel Xeon).", "PBEsol+U relaxation (12 atoms, 48 k-points, spin-polarised, 13 steps): 7.0 min on 16 vCPUs (Intel Xeon).", "PBEsol+U single point with band energies, 2 runs (12 atoms, 108 k-points, spin-polarised): 40 s (bands at 57 k-points) and 53 s (bands at 114 k-points) on 16 vCPUs (Intel Xeon).", "PBEsol+U DFPT permittivity and Born charges with their ground state (12 atoms, 108 k-points, 896-point k-mesh for the field's response in a reduced basis, 15,200-point k-mesh for the sum of the electric susceptibility, spin-polarised): 40 min on 32 vCPUs (Intel Xeon).", "Together these used 1771 vCPU-hours."]}}